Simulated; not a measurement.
{"formula": "ScBeB14", "space_group": "Imma", "property": "relaxed structure and formation energy", "method": {"name": "r²SCAN", "program": "dft", "known_error": "On alloys and other crystals with few anions or none in our tests, it missed measured formation enthalpies by 0.05 eV per atom and volumes by 1.5% on average. Its competing phases and elements may have used any of our builds. Put on one zero, their energies agreed within 0.13 meV per atom in nine of ten, but about one magnetic run in fifty ended in another state."}, "notes": ["A learned potential took the relaxation's first steps, and DFT finished it. No distortion of lower symmetry was looked for, except any that an order of spins or orbitals brings, so the crystal may be unstable against one.", "The hull is built from a list of measured and predicted phases of these elements, in the same method. Most of those were relaxed by a learned potential and then loosely by DFT, which in a few left the potential's cell as it was.", "In our tests the cohesive energies of 22 transition metals missed by 0.4 eV per atom on average, and a compound carries its elements' errors in proportion.", "The states at the Fermi level are averaged over about 0.1 eV.", "A label such as B1 counts that element's sites, in the structure's order.", "The formation energy is relative to hcp Sc (ferromagnetic in r²SCAN, unlike the real metal; the moments lower that metal by about 40 meV per Sc atom), hcp Be and α-rhombohedral B.", "Our list of phases has no other structure of this formula, so none was compared."], "caution": "Some of these results are doubtful; see the notes after them.", "values": {"formation_energy_eV_per_atom": -0.231, "energy_above_hull_meV_per_atom": 0, "cohesive_energy_eV_per_atom": 6.14, "band_gap_eV": 0.0, "states_at_fermi_level_per_eV_per_atom": 0.08, "unenhanced_sommerfeld_coefficient_mJ_per_K2_per_mol_of_atoms": 0.19, "density_g_per_cm3": 2.87, "volume_Å3_per_atom": 7.42, "magnetic_order": "antiferromagnetic", "kind_of_order_is_decided_in_this_method": false, "net_moment_μB_per_formula_unit": 0.0, "dimensions_of_bonding": 3, "is_polar": false, "nearest_neighbours_Å": {"B–B": 1.7, "Be–B": 1.98, "Sc–B": 2.42}, "neighbours": {"Sc": "16 B at 2.42 to 2.74 Å and 2 Sc at 3.33 Å [4 more B at 3.13 Å]", "Be": "12 B (4 at 1.98, 4 at 2.26 and 4 at 2.38 Å) [4 more B at 2.84 Å]", "B1": "6 B (3 at 1.76, 1 at 1.81 and 2 at 1.82 Å) and 2 Be at 2.26 Å", "B2": "4 B (2 at 1.75, 1 at 1.76 and 1 at 1.90 Å), 2 Be at 1.98 Å and 1 Sc at 2.42 Å", "B3": "6 B (1 at 1.70, 2 at 1.76 and 3 at 1.81 Å) and 1 Sc at 2.73 Å", "B4": "6 B at 1.75 to 1.86 Å and 2 Sc at 2.65 and 2.74 Å", "B5": "6 B at 1.75 to 1.84 Å, 1 Be at 2.38 Å and 1 Sc at 2.72 Å"}, "shortest_distances_of_other_pairs_Å": {"Be–Be": 2.87, "Sc–Be": 3.51}, "lowest_mixture_of_other_formulas": [{"formula": "BeB7", "space_group": "Cm", "share_of_atoms": 0.5, "formation_energy_eV_per_atom": -0.092, "structure_is_from": "our own calculations"}, {"formula": "ScB12", "space_group": "Fm-3m", "share_of_atoms": 0.406, "formation_energy_eV_per_atom": -0.227, "structure_is_from": "the Materials Project"}, {"formula": "ScB2", "space_group": "P6/mmm", "share_of_atoms": 0.094, "formation_energy_eV_per_atom": -0.903, "structure_is_from": "the Materials Project"}], "energy_above_that_mixture_meV_per_atom": -8}, "structure": {"cell": {"a": 5.747, "b": 10.212, "c": 8.095}, "sites": [["Sc", "4e", 0, 0.25, 0.6462], ["Be", "4c", 0.25, 0.25, 0.25], ["B", "8h", 0, 0.0917, 0.1696], ["B", "8h", 0, 0.1572, 0.3705], ["B", "8h", 0, 0.1668, 0.9664], ["B", "16j", 0.1616, 0.0609, 0.8381], ["B", "16j", 0.2474, 0.0819, 0.4533]], "relaxed_in": "r²SCAN", "before_relaxation": {"source": "a guess, made by putting other elements into another crystal's structure, and relaxing or resizing it with learned potentials", "space_group": "Imma", "cell": {"a": 5.793, "b": 10.167, "c": 8.125}, "sites": [["Sc", "4e", 0, 0.25, 0.6461], ["Be", "4c", 0.25, 0.25, 0.25], ["B", "8h", 0, 0.0919, 0.1703], ["B", "8h", 0, 0.1573, 0.3711], ["B", "8h", 0, 0.1674, 0.9674], ["B", "16j", 0.1612, 0.0622, 0.8384], ["B", "16j", 0.2481, 0.0826, 0.4542]]}}, "notes_on_the_results": {"notes": ["The relaxed crystal is itself among the listed phases, one built by analogy with a form of MgBeB₁₄.", "The magnetic order is undecided, since the lowest states are too close to rank with confidence. Only some starts reach its moments, and DFT often gives such a metal moments that the real one lacks, so this one's may not be real."]}, "run_times": {"relaxation_and_ground_state": ["The learned potential PET-MAD, first guess at the structure, which DFT may not use (32 atoms): 11 s on 4 vCPUs (AMD EPYC).", "r²SCAN single point (32 atoms, 45 k-points, spin-polarised): 26 s on 4 vCPUs (Intel Xeon).", "r²SCAN single point, 18 runs: from 3 s (32 atoms, 144 k-points, light settings) to 69 s (64 atoms, 90 k-points, spin-polarised, light settings) on 16 vCPUs, summing to 6.5 min.", "r²SCAN relaxation, 3 runs: from 22 s (32 atoms, 192 k-points, 7 steps) to 51 s (64 atoms, 90 k-points, spin-polarised, 6 steps) on 16 vCPUs (Intel Xeon), summing to 1.7 min.", "r²SCAN relaxation, 2 runs (32 atoms, 4 steps): 78 s (360 k-points) and 86 s (192 k-points, spin-polarised) on 32 vCPUs (Intel Xeon).", "r²SCAN single point, 4 runs (32 atoms, 360 k-points, spin-polarised): 51 s to 3.8 min each on 16 vCPUs, summing to 6.8 min.", "r²SCAN single point with band energies (64 atoms, 180 k-points, bands at 120 k-points, spin-polarised): 1.9 min on 16 vCPUs (Intel Xeon).", "Together these used 6.0 vCPU-hours."]}}